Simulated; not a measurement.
{"material": "amorphous Al₇₄P₂₆ oxide", "family": "silicate glasses and oxynitrides", "design": {"base": "Al", "second": "P", "second_percent": 26, "third": null, "third_percent": 0, "fourth": null, "fourth_percent": 0, "nitrogen": 0}, "nominal_atomic_percent": {"Al": 26.81, "O": 63.77, "P": 9.42}, "method": "One cell of this glass, which learned potentials quenched from the melt and DFT then relaxed. One cell's values scatter about the glass's. Springs kept the hot anions from pairing. So fast a quench leaves more disorder than a real glass has, and the composition may really crystallise or unmix. VASP then calculated the cells in r²SCAN+rVV10 at one k-point, without spin. A cell counts as relaxed if no force is over 0.15 eV/Å. A learned potential proposes how the ions follow a strain or a field, and directions in which it slides are pinned. That can leave one cell's modulus a fifth too high. The moduli are Voigt's averages, an upper bound. Neighbours are counted within 1.32 times the cation's usual distance to its three nearest anions, and their means are over the cations. The mean bond length averages each kind of bond's median. The formation energy is from the elements' crystals and molecules, whose runs had their own cutoff and k-meshes, with no correction. The electrons' responses are plain r²SCAN's. The spectrum is of independent electrons on a finer mesh, with the empty bands raised by HSE06's shift. Tauc's line is fitted where α is 30,000 to 200,000 per cm, and no gap is given where it ends well below the cells' lowest transitions. The index is at 633 nm, from ε∞ in a finite field, with that spectrum's dispersion.", "check_against_measurements": {"summary": "Against measurements on dense films and bulk glasses of oxides and oxynitrides, this method's mean error, and its root-mean-square error in a change, were: density 1% low and 5% (45 cases); Young's modulus 18% low and 21% (29 cases); index 1% high and 3% (34 cases); dielectric constant κ 3% low and 37% (76 cases); Tauc gap 13% low and 23% (31 cases, and 1 with no value). Over amorphous materials of all sorts, they were 1% high and 2% for 50 bond lengths, and 1% high and 13% for 53 coordination numbers. No formation energy or thermal conductivity was compared.", "properties": {"density": {"bar": "met", "least_change_taken_as_resolved": "12%"}, "Young's modulus": {"bar": "missed, with an error in a change of 21% (23% among films), against a bar of 11% and 64% for predicting no change", "least_change_taken_as_resolved": "26%"}, "refractive index": {"bar": "missed, with an error in a change of 4.1% among films, against a bar of 3.5% and 19% for predicting no change", "least_change_taken_as_resolved": "7%"}, "dielectric constant κ": {"bar": "missed, with an error in a change of 37% (45% among films), against a bar of 15% and 90% for predicting no change", "least_change_taken_as_resolved": "45%"}, "Tauc gap": {"bar": "missed, with an error in a change of 23%, against a bar of 9% and 39% for predicting no change", "least_change_taken_as_resolved": "26%"}, "mean bond length": {"bar": "missed, with an error in a change of 2.7% among films, against a bar of 2% and 22% for predicting no change", "least_change_taken_as_resolved": "4%"}, "mean coordination number": {"bar": "missed, with an error in a change of 13% (15% among films), against a bar of 10% and 69% for predicting no change", "least_change_taken_as_resolved": "17%"}}}, "atoms_in_the_cell": {"Al": 27, "O": 63, "P": 9}, "density_g_per_cm3": 2.935, "youngs_modulus_gpa": 114.77, "mean_coordination": 4.417, "mean_bond_length_angstrom": 1.744, "formation_energy_ev_per_atom": -3.007, "static_dielectric_constant": 6.612, "refractive_index": 1.602, "tauc_gap_ev": 6.614, "bulk_modulus_gpa": 91.952, "shear_modulus_gpa": 44.417, "electronic_dielectric_constant": 2.536, "hse06_gap_between_levels_at_gamma_ev": 6.175, "failures": [], "structure_from_the_learned_potential": {"cubic_cell_side_angstrom": 10.43, "positions_angstrom": {"Al": [[9.12, 0.476, 8.475], [1.628, 7.895, 1.463], [0.259, 9.093, 9.982], [1.258, 2.441, 1.655], [3.089, 1.461, 9.584], [7.004, 4.111, 5.887], [9.242, 5.124, 7.359], [0.746, 2.817, 9.542], [3.479, 4.53, 2.219], [2.901, 1.958, 4.042], [3.269, 8.423, 9.023], [2.574, 5.608, 9.706], [6.235, 9.1, 1.833], [9.243, 7.771, 7.432], [8.187, 3.305, 8.991], [5.129, 4.06, 10.059], [0.196, 3.422, 4.965], [6.029, 1.718, 0.569], [8.951, 9.923, 5.627], [0.061, 5.222, 0.208], [5.11, 8.007, 6.112], [9.294, 7.562, 2.14], [3.925, 10.348, 7.286], [1.826, 3.359, 6.918], [8.386, 10.286, 1.094], [8.453, 6.666, 9.644], [1.569, 7.044, 6.862]], "O": [[6.227, 9.198, 7.009], [1.232, 4.524, 9.256], [1.679, 1.629, 0.182], [0.688, 1.335, 2.867], [5.025, 9.868, 2.798], [0.455, 4.872, 4.029], [9.58, 2.188, 8.949], [1.809, 2.68, 5.224], [6.779, 3.048, 10.024], [7.448, 0.467, 5.649], [9.281, 10.247, 10.083], [2.015, 8.752, 10.278], [8.06, 6.518, 7.88], [0.693, 10.357, 8.463], [2.948, 4.676, 6.602], [8.333, 6.734, 3.405], [2.627, 5.725, 3.095], [4.503, 7.367, 9.775], [4.491, 2.28, 10.29], [6.411, 7.392, 4.932], [9.444, 10.262, 3.96], [9.837, 7.777, 9.166], [5.369, 3.999, 6.481], [7.962, 3.749, 7.293], [5.225, 0.985, 6.794], [3.794, 8.62, 7.275], [6.118, 5.523, 0.008], [3.653, 4.731, 0.502], [10.382, 6.425, 6.986], [8.038, 5.542, 5.515], [3.689, 10.351, 9.035], [9.409, 2.388, 4.254], [2.16, 2.38, 8.322], [8.912, 9.501, 7.382], [2.4, 0.413, 6.591], [4.292, 4.714, 8.601], [6.628, 0.082, 0.699], [2.645, 2.987, 2.563], [9.182, 6.312, 0.859], [10.409, 0.582, 6.185], [9.128, 4.831, 9.306], [1.876, 6.695, 5.168], [4.595, 2.338, 4.288], [5.077, 4.374, 2.908], [6.07, 2.214, 2.249], [8.781, 1.268, 2.066], [2.902, 8.536, 2.536], [6.862, 3.344, 4.329], [5.562, 7.501, 1.548], [4.11, 8.68, 4.766], [0.026, 8.72, 1.327], [4.789, 6.367, 6.728], [0.111, 3.863, 6.668], [0.191, 3.557, 0.87], [7.029, 7.738, 10.021], [1.515, 6.278, 0.613], [0.599, 7.116, 3.01], [2.92, 0.232, 3.82], [2.399, 6.867, 8.413], [1.006, 8.746, 6.614], [8.76, 8.009, 5.512], [7.342, 0.881, 8.124], [7.974, 8.87, 2.041]], "P": [[1.052, 10.238, 6.95], [3.724, 9.403, 3.486], [4.372, 4.974, 7.074], [5.655, 3.051, 3.45], [7.847, 6.933, 4.811], [5.784, 7.015, 0.11], [6.593, 0.262, 6.909], [9.653, 1.192, 3.32], [1.373, 6.095, 3.878]]}}, "structure_relaxed_by_dft": {"cubic_cell_side_angstrom": 10.447, "positions_angstrom": {"Al": [[9.133, 0.479, 8.496], [1.628, 7.907, 1.461], [0.262, 9.119, 10.0], [1.256, 2.426, 1.658], [3.095, 1.468, 9.598], [7.027, 4.119, 5.893], [9.268, 5.138, 7.366], [0.747, 2.817, 9.558], [3.474, 4.53, 2.225], [2.909, 1.95, 4.047], [3.274, 8.426, 9.036], [2.57, 5.614, 9.73], [6.243, 9.124, 1.834], [9.277, 7.791, 7.443], [8.204, 3.326, 9.008], [5.13, 4.072, 10.069], [0.2, 3.425, 4.971], [6.042, 1.738, 0.569], [8.967, 9.937, 5.637], [0.061, 5.222, 0.218], [5.113, 8.016, 6.116], [9.307, 7.575, 2.141], [3.927, 10.36, 7.304], [1.832, 3.36, 6.923], [8.396, 10.305, 1.097], [8.483, 6.682, 9.655], [1.582, 7.057, 6.874]], "O": [[6.234, 9.203, 7.012], [1.237, 4.526, 9.281], [1.684, 1.626, 0.179], [0.679, 1.312, 2.86], [5.017, 9.873, 2.788], [0.449, 4.893, 4.062], [9.591, 2.195, 8.962], [1.814, 2.678, 5.23], [6.79, 3.059, 10.028], [7.455, 0.458, 5.661], [9.297, 10.27, 10.105], [2.014, 8.761, 10.29], [8.09, 6.536, 7.89], [0.68, 10.393, 8.474], [2.963, 4.668, 6.606], [8.356, 6.768, 3.422], [2.613, 5.719, 3.105], [4.528, 7.399, 9.786], [4.497, 2.292, 10.301], [6.432, 7.407, 4.951], [9.442, 10.279, 3.966], [9.855, 7.805, 9.179], [5.392, 4.023, 6.489], [7.984, 3.77, 7.306], [5.234, 0.969, 6.813], [3.796, 8.63, 7.287], [6.114, 5.536, 0.006], [3.656, 4.746, 0.506], [10.412, 6.438, 7.002], [8.055, 5.558, 5.524], [3.681, 10.368, 9.051], [9.438, 2.387, 4.255], [2.166, 2.385, 8.333], [8.929, 9.521, 7.396], [2.402, 0.402, 6.609], [4.304, 4.731, 8.608], [6.636, 0.096, 0.71], [2.645, 2.979, 2.567], [9.202, 6.324, 0.857], [10.433, 0.565, 6.178], [9.152, 4.847, 9.321], [1.869, 6.718, 5.172], [4.605, 2.316, 4.288], [5.056, 4.383, 2.953], [6.067, 2.25, 2.241], [8.785, 1.265, 2.077], [2.895, 8.543, 2.548], [6.863, 3.349, 4.34], [5.586, 7.521, 1.535], [4.12, 8.694, 4.767], [0.024, 8.731, 1.325], [4.781, 6.378, 6.726], [0.116, 3.87, 6.677], [0.198, 3.554, 0.874], [7.052, 7.74, 10.021], [1.514, 6.288, 0.617], [0.597, 7.126, 3.013], [2.922, 0.224, 3.821], [2.41, 6.865, 8.429], [1.01, 8.756, 6.657], [8.781, 8.021, 5.531], [7.351, 0.865, 8.136], [7.982, 8.882, 2.035]], "P": [[1.051, 10.252, 6.964], [3.723, 9.411, 3.489], [4.383, 4.984, 7.081], [5.655, 3.058, 3.462], [7.866, 6.951, 4.825], [5.804, 7.031, 0.098], [6.603, 0.248, 6.922], [9.664, 1.188, 3.323], [1.368, 6.109, 3.887]]}}, "run_times": ["melt and quench on the learned potential PET-MAD-S 1.6 (with VASP's single points, to correct its pressure), 6 runs (99 to 100 atoms): 3,727 to 7,573 s each on 4 vCPUs (AMD EPYC, Intel Xeon).", "r²SCAN+rVV10 relaxation in VASP, 6 runs (99 to 100 atoms): 205 to 643 s each on 16 vCPUs (AMD EPYC, Intel Xeon).", "r²SCAN response to a field in VASP, 4 runs (99 to 100 atoms): 425 to 1,529 s each on 16 vCPUs (AMD EPYC, Intel Xeon).", "r²SCAN+rVV10 force constants in VASP, 4 runs (99 to 100 atoms): 342 to 653 s each on 16 vCPUs (AMD EPYC, Intel Xeon).", "r²SCAN+rVV10 elastic constants in VASP, 6 runs (99 to 100 atoms): 582 to 946 s each on 16 vCPUs (AMD EPYC, Intel Xeon).", "HSE06 levels in VASP, 4 runs (99 to 100 atoms): 113 to 148 s each on 16 vCPUs (AMD EPYC).", "r²SCAN optical spectrum in VASP, 4 runs (99 to 100 atoms): 308 to 671 s each on 16 vCPUs (AMD EPYC, Intel Xeon).", "r²SCAN response to a field in VASP (again, by damped steps, as the Born charges had missed their sum rule) (100 atoms): 1,189 s on 16 vCPUs (AMD EPYC)."]}